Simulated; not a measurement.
{"formula": "Ca2PdZn2P3", "space_group": "P6_3/mmc", "property": "relaxed structure and formation energy", "method": {"name": "r²SCAN", "program": "dft", "known_error": "On compounds other than oxides and halides in our tests, it missed measured formation enthalpies by 0.06 eV per atom and volumes by 1.6% on average. Its competing phases and elements may have used any of our builds. Put on one zero, their energies agreed within 0.13 meV per atom in nine of ten, but about one magnetic run in fifty ended in another state."}, "notes": ["A learned potential took the relaxation's first steps, and DFT finished it. No distortion of lower symmetry was looked for, except any that an order of spins or orbitals brings, so the crystal may be unstable against one.", "The hull is built from a list of measured and predicted phases of these elements, in the same method. Most of those were relaxed by a learned potential and then loosely by DFT, which in a few left the potential's cell as it was.", "In our tests the cohesive energies of 22 transition metals missed by 0.4 eV per atom on average, and a compound carries its elements' errors in proportion.", "The states at the Fermi level are averaged over about 0.1 eV.", "A label such as P1 counts that element's sites, in the structure's order.", "Our list of phases has no other structure of this formula, so none was compared."], "values": {"formation_energy_eV_per_atom": -0.944, "energy_above_hull_meV_per_atom": 12, "cohesive_energy_eV_per_atom": 3.61, "band_gap_eV": 0.0, "states_at_fermi_level_per_eV_per_atom": 0.17, "unenhanced_sommerfeld_coefficient_mJ_per_K2_per_mol_of_atoms": 0.4, "density_g_per_cm3": 4.39, "volume_Å3_per_atom": 19.39, "magnetic_order": "none", "dimensions_of_bonding": 3, "is_polar": false, "nearest_neighbours_Å": {"Pd–P": 2.33, "Zn–P": 2.43, "Ca–P": 2.95}, "neighbours": {"Ca": "6 P (3 at 2.95 and 3 at 3.13 Å) and 3 Pd at 3.13 Å [CaP₆ octahedron, angles 80 to 96°]", "Pd": "3 P at 2.33 Å [PdP₃ trigonal plane]", "Zn": "4 P (3 at 2.43 and 1 at 2.51 Å) and 3 Zn at 2.95 Å [ZnP₄ tetrahedron]", "P1": "3 Pd at 2.33 Å and 6 Ca at 3.13 Å", "P2": "4 Zn (3 at 2.43 and 1 at 2.51 Å) and 3 Ca at 2.95 Å"}, "shortest_distances_of_other_pairs_Å": {"Ca–Zn": 3.42}, "lowest_mixture_of_other_formulas": [{"formula": "CaZn2P2", "space_group": "P-3m1", "share_of_atoms": 0.491, "formation_energy_eV_per_atom": -0.847, "structure_is_from": "the Materials Project"}, {"formula": "Ca3Pd4P4", "space_group": "Pmmm", "share_of_atoms": 0.295, "formation_energy_eV_per_atom": -1.058, "structure_is_from": "OQMD"}, {"formula": "Ca2ZnP2", "space_group": "Cmc2_1", "share_of_atoms": 0.179, "formation_energy_eV_per_atom": -1.159, "structure_is_by_analogy": true}, {"formula": "PdZn", "space_group": "P4/mmm", "share_of_atoms": 0.036, "formation_energy_eV_per_atom": -0.596, "structure_is_from": "the Materials Project"}], "energy_above_that_mixture_meV_per_atom": 12}, "structure": {"cell": {"a": 4.04, "c": 21.95}, "sites": [["Ca", "4e", 0, 0, 0.1551], ["Pd", "2c", "1/3", "2/3", 0.25], ["Zn", "4f", "1/3", "2/3", 0.5413], ["P", "2d", "1/3", "2/3", 0.75], ["P", "4f", "1/3", "2/3", 0.073]], "relaxed_in": "r²SCAN", "before_relaxation": {"source": "a calculated one, made by putting other elements into a structure from the Materials Project or the Crystallography Open Database and relaxing it with the learned potential PET-OMat", "space_group": "P6_3/mmc", "cell": {"a": 4.077, "c": 22.041}, "sites": [["Ca", "4e", 0, 0, 0.1565], ["Pd", "2c", "1/3", "2/3", 0.25], ["Zn", "4f", "1/3", "2/3", 0.5415], ["P", "2d", "1/3", "2/3", 0.75], ["P", "4f", "1/3", "2/3", 0.0734]]}}, "notes_on_the_results": {"notes": ["Through its 6 P, Ca shares a face with 1 Ca, edges with 6 Ca, 3 Pd and 3 Zn, and corners with 6 Ca (Ca–P–Ca 136°), 3 Pd and 6 Zn. Through its 3 P, Pd shares edges with 6 Ca, and corners with 6 Ca and 6 Pd (Pd–P–Pd 120°). Through its 4 P, Zn shares edges with 3 Ca and 3 Zn, and corners with 6 Ca and 6 Zn (Zn–P–Zn 112°).", "The formation energy is relative to fcc Ca, fcc Pd (ferromagnetic in r²SCAN, unlike the real metal; the moments lower that metal by about 10 meV per Pd atom), hcp Zn and black P (measured enthalpies usually start from red P or else from white P, which lies higher).", "No lower state came from starting with parallel spins."]}, "run_times": {"relaxation_and_ground_state": ["The learned potential PET-MAD, first guess at the structure, which DFT may not use (16 atoms): 14 s on 4 vCPUs (Intel Xeon).", "r²SCAN single point, 5 runs (16 atoms): from 18 s (162 k-points, light settings) to 34 s (432 k-points) on 4 vCPUs (AMD EPYC), summing to 2.1 min.", "r²SCAN relaxation (16 atoms, 162 k-points, 6 steps): 15 s on 16 vCPUs (AMD EPYC).", "r²SCAN single point with band energies (16 atoms, 200 k-points, bands at 78 k-points): 16 s on 16 vCPUs (AMD EPYC).", "Together these used 17 vCPU-minutes."]}}